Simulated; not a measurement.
{"formula": "Ti6PdAl3", "space_group": "P2_1/m", "property": "vacancy", "of": {"defect": "Ti vacancy", "site": ["Ti", "2e", 0.5997, 0.25, 0.2254], "charge": 0}, "method": {"name": "r²SCAN supercell, relaxed in a fixed cell", "program": "dft", "known_error": "In 25 pure metals the vacancy's energy was 0.3 eV from the measured one on average and up to 1.1 eV off; no alloy or metallic compound was checked, and of magnetic compounds only two oxides, whose O vacancies were 0.3 and 0.9 eV too high."}, "notes": ["It is in an antiferromagnetic supercell of 80 atoms that repeats every 9.2 Å.", "In the compound the chemical potential of Ti is at most its element's, and wherever it is lower, the vacancy costs less by as much.", "An element's sites are numbered in the order in which the structure lists them.", "The remaining notes are on the crystal's structure and ground state.", "r²SCAN can give a metal moments that are too large, or that the real one lacks, and can choose the wrong order."], "structure": {"cell": {"a": 7.658, "b": 4.623, "c": 9.697, "beta": 108.78}, "sites": [["Ti", "2e", 0.0078, 0.25, 0.3495], ["Ti", "2e", 0.198, 0.25, 0.6398], ["Ti", "2e", 0.3961, 0.25, 0.4336], ["Ti", "2e", 0.5997, 0.25, 0.2254], ["Ti", "2e", 0.8037, 0.25, 0.0468], ["Ti", "2e", 0.9885, 0.25, 0.83], ["Pd", "2e", 0.3962, 0.25, 0.936], ["Al", "2e", 0.2036, 0.25, 0.1314], ["Al", "2e", 0.5984, 0.25, 0.7438], ["Al", "2e", 0.7934, 0.25, 0.5299]], "relaxed_in": "r²SCAN", "starting_structure": "a calculated one from the Alexandria database"}, "values": {"formation_energy_with_its_atom_put_in_its_element_eV": 1.87, "the_same_with_no_atom_moved_eV": 2.16, "element_as": "ω-Ti (space group P6/mmm, lower in r²SCAN than its usual form)", "change_of_net_moment_muB": 1.1}, "ground_state": {"method": "r²SCAN", "program": "dft", "energy_above_hull_meV_per_atom": 44, "magnetic_order": "antiferromagnetic"}, "notes_on_the_results": {"notes": ["Of the sites that DFT relaxed, the cheapest is Ti4.", "Relaxing moves the nearest atoms: 5 Ti by between 0.31 Å inwards and 0.03 Å outwards; 3 Pd by 0.01 Å outwards on average; 4 Al by 0.01 Å inwards on average.", "A learned potential (PET-OMat) gave DFT its first guesses, and found no other low minimum by pushing the atoms around this vacancy. From the undistorted crystal, DFT reached the same energy. Also relaxed: Ti5, 0.12 eV higher (its largest move is Ti's 0.29 Å); Ti2, 0.14 eV higher (its largest move is Ti's 0.21 Å); Ti3, 0.27 eV higher (its largest move is Ti's 0.11 Å); Ti1, 0.30 eV higher; Ti6, 0.32 eV higher. Part of that comparison is only on the relaxation's coarser k-points."]}, "run_times": {"this_property": ["The learned potential PET-OMat, relaxations of a supercell with a vacancy (79 atoms, 6 defect positions): 53 s on 16 vCPUs (AMD EPYC).", "r²SCAN relaxation in a fixed cell, 8 runs (12 k-points, spin-polarised): from 3.0 min (80 atoms, 5 steps) to 4.8 min (79 atoms, 5 steps) on 16 vCPUs (Intel Xeon), summing to 32 min.", "r²SCAN single point, 11 runs (spin-polarised): from 35 s (40 atoms, 24 k-points) to 17 min (79 atoms, 120 k-points) on 16 vCPUs, summing to 51 min.", "Together these used 22 vCPU-hours.", "Its runs, timed or not, include those on the perfect crystal, but not any shared ones behind its element's energy."]}}